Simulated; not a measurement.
{"formula": "Sn8Te4Se3S", "space_group": "R-3m", "property": "relaxed structure and formation energy", "method": {"name": "r²SCAN+rVV10", "program": "our DFT code"}, "notes": ["A learned potential took the relaxation's first steps, and DFT finished it. No distortion of lower symmetry was looked for, except any that an order of spins or orbitals brings, so the crystal may be unstable against one.", "The values with spin–orbit coupling rest on a further run, with no atom moved. All the others leave it out. In our tests on six compounds, our DFT code and VASP differed by 0.01 eV per atom on average in the coupling's effect on the formation energy.", "The hull is built from a list of measured and predicted phases of these elements, in the same method. Most of those were relaxed by a learned potential and then loosely by DFT, which in a few left the potential's cell as it was.", "A label such as Sn1 counts that element's sites, in the structure's order.", "Our list of phases has no other structure of this formula, so none was compared.", "Its two gaps alone don't show whether spin–orbit coupling has inverted the bands."], "caution": "Some of these results are doubtful; see the notes after them.", "structure": {"cell": {"a": 8.683, "c": 21.134}, "sites": [["Sn", "6c", 0, 0, 0.2443], ["Sn", "18h", 0.1643, 0.8357, 0.5767], ["Te", "3a", 0, 0, 0], ["Te", "9e", 0.5, 0, 0], ["Se", "9d", 0.5, 0, 0.5], ["S", "3b", 0, 0, 0.5]], "relaxed_in": "r²SCAN+rVV10", "before_relaxation": {"source": "a calculated one from the Alexandria database", "space_group": "R-3m", "cell": {"a": 8.769, "c": 21.413}, "sites": [["Sn", "6c", 0, 0, 0.2443], ["Sn", "18h", 0.1642, 0.8358, 0.5766], ["Te", "3a", 0, 0, 0], ["Te", "9e", 0.5, 0, 0], ["Se", "9d", 0.5, 0, 0.5], ["S", "3b", 0, 0, 0.5]]}}, "values": {"formation_energy_eV_per_atom": -0.348, "energy_above_hull_meV_per_atom": 38, "cohesive_energy_eV_per_atom": 3.41, "band_gap_eV": 0.0, "states_at_fermi_level_per_eV_per_atom": 0.007, "unenhanced_sommerfeld_coefficient_mJ_per_K2_per_mol_of_atoms": 0.017, "density_g_per_cm3": 6.24, "volume_Å3_per_atom": 28.75, "magnetic_order": "none", "formation_energy_with_spin_orbit_eV_per_atom": -0.336, "band_gap_with_spin_orbit_eV": 0.1, "dimensions_of_bonding": 3, "is_polar": false, "nearest_neighbours_Å": {"Sn–S": 2.95, "Sn–Se": 3.0, "Sn–Te": 3.13}, "neighbours": {"Sn1": "3 Se at 3.00 Å and 3 Te at 3.13 Å [SnSe₃Te₃ octahedron]", "Sn2": "1 S at 2.95 Å, 2 Se at 3.00 Å and 3 Te (2 at 3.13 and 1 at 3.17 Å) [SnSSe₂Te₃ octahedron, angles 87 to 94°]", "Te1": "6 Sn at 3.17 Å", "Te2": "6 Sn at 3.13 Å", "Se": "6 Sn at 3.00 Å", "S": "6 Sn at 2.95 Å"}, "lowest_mixture_of_other_formulas": [{"formula": "SnTe", "space_group": "Fm-3m", "share_of_atoms": 0.5, "formation_energy_eV_per_atom": -0.283, "structure_is_from": "the Materials Project"}, {"formula": "SnSe", "space_group": "Pnma", "share_of_atoms": 0.375, "formation_energy_eV_per_atom": -0.478, "structure_is_from": "the Materials Project"}, {"formula": "SnS", "space_group": "Pnma", "share_of_atoms": 0.125, "formation_energy_eV_per_atom": -0.522, "structure_is_from": "the Materials Project"}], "energy_above_that_mixture_meV_per_atom": 38}, "notes_on_the_results": {"notes": ["The states at the Fermi level are averaged over about 0.1 eV. The mesh of k-points doesn't resolve so few, so they and the Sommerfeld coefficient are only rough.", "Through its 3 Te and 3 Se, Sn1 shares edges with 12 Sn, and corners with 6 Sn (Sn–Se/Te–Sn 180°). Through its 3 Te, 2 Se and 1 S, Sn2 shares edges with 12 Sn, and corners with 6 Sn (Sn–S/Se/Te–Sn 180°).", "The formation energy is relative to grey Sn, trigonal Te, trigonal Se and orthorhombic S₈.", "No moments survive from a start with parallel spins.", "It has no gap, as the valence and conduction bands overlap, by at least 0.05 eV.", "Its bands, in r²SCAN+rVV10, touch or overlap only slightly, and that functional can close a real gap."], "on_the_method": {"known_error": "On compounds with a large volume per atom in our tests, it missed measured formation enthalpies by 0.06 eV per atom and volumes by 1.7% on average. Its competing phases and elements may have used any of our builds. Put on one zero, their energies agreed within 0.13 meV per atom in nine of ten, but about one magnetic run in fifty ended in another state."}}, "run_times": {"relaxation_and_ground_state": ["The learned potential PET-MAD, first guess at the structure, which DFT may not use (16 atoms): 11 s on 4 vCPUs (Intel Xeon).", "Our DFT code, r²SCAN+rVV10 single point, 3 runs (16 atoms, 3×3×3 k-mesh): from 8 s (light settings) to 28 s (spin-polarised) on 4 vCPUs (Intel Xeon), summing to 51 s.", "Our DFT code, r²SCAN+rVV10 relaxation, 2 runs (16 atoms, 108 k-points): 13 s (2 steps) and 20 s (5 steps) on 16 vCPUs (Intel Xeon).", "Our DFT code, r²SCAN+rVV10 single point with band energies, 5 runs (16 atoms, 4×4×4 k-mesh): from 10 s (bands at 30 k-points) to 38 s (bands at 190 k-points) on 16 vCPUs, summing to 1.9 min.", "Our DFT code, r²SCAN+rVV10 single point with density of states (16 atoms, 50 k-points, 400-point k-mesh for the density of states): 21 s on 16 vCPUs (Intel Xeon).", "Our DFT code, r²SCAN+rVV10+SOC single point with density of states (16 atoms, 50 k-points, 400-point k-mesh for the density of states): 4.3 min on 16 vCPUs (Intel Xeon).", "Our DFT code, r²SCAN+rVV10+SOC single point with band energies, 2 runs (16 atoms, 50 k-points): 18 s (bands at 11 k-points) and 21 s (with a search for the band edges over many further k-points) on 16 vCPUs (Intel Xeon).", "Together these used 2.1 vCPU-hours."]}}